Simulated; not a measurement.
{"formula": "LiErS2", "space_group": "R-3m", "property": "elastic stiffness", "method": {"name": "r²SCAN, from the stresses under strains of about 1% with the atoms relaxed, at 0 K", "program": "our DFT code", "known_error": "In our tests of r²SCAN on semiconductors and insulators without moments, the bulk modulus was typically 6% from the measured one (167 crystals), and the shear modulus 4%, mostly too high (57)."}, "notes": ["The constants are the independent ones, in Voigt's notation, with x along a and y in the plane of a and b.", "The first three moduli are a polycrystal's, as Hill's means of Reuss's and Voigt's bounds, and they give the sound speeds and the Debye temperature. The hydrostatic bulk modulus is a single crystal's, in the limit of zero pressure. The minimum conductivity is Cahill's estimate of what vibrations alone would carry in the same solid fully disordered, at high temperature, and isn't the crystal's.", "An elastically stable crystal can still have unstable vibrations.", "With 4f held in the core, any softening from those electrons' order or their response to a strain is left out. In our tests on 19 such crystals of trivalent lanthanides, eight of them elements, the bulk modulus was typically 4% from the measured one.", "The remaining notes are on the crystal's structure and ground state.", "Er is calculated as trivalent, with its 4f electrons held in the core, so their moment and levels are left out. Its PAW file is pslibrary's, regenerated with an added f projector that was set by agreement with VASP.", "The gap in r²SCAN is usually too narrow, but the 4f levels that are left out, above all Pr's and Tb's, can really lie inside a wide gap, and make the real one narrower still."], "caution": "The crystal's structure or ground state is in some doubt; see the notes after the results.", "values": {"bulk_modulus_GPa": 53.4, "shear_modulus_GPa": 33.3, "young_modulus_GPa": 82.8, "poisson_ratio": 0.24, "elastically_stable": true, "elastic_constants_GPa": {"C11": 127, "C12": 33.2, "C13": 22.8, "C33": 82.3, "C44": 22.8, "C14": -5.5}, "density_g_per_cm3": 4.97, "hydrostatic_bulk_modulus_GPa": 51.9, "bulk_modulus_bounds_GPa": [51.9, 54.9], "shear_modulus_bounds_GPa": [31.0, 35.7], "universal_anisotropy_index": 0.81, "bulk_over_shear_modulus": 1.6, "young_moduli_along_x_y_z_GPa": [113, 113, 75.8], "linear_compressibilities_along_x_y_z_per_TPa": [4.9, 4.9, 9.44], "longitudinal_sound_speed_km_per_s": 4.44, "transverse_sound_speed_km_per_s": 2.59, "mean_sound_speed_km_per_s": 2.87, "debye_temperature_K": 316, "minimum_lattice_thermal_conductivity_W_per_m_K": 0.73}, "structure": {"cell": {"a": 3.865, "c": 18.463}, "sites": [["Li", "3a", 0, 0, 0], ["Er", "3b", 0, 0, 0.5], ["S", "6c", 0, 0, 0.2493]], "relaxed_in": "r²SCAN", "starting_structure": "a calculated one from the Materials Project"}, "ground_state": {"method": "r²SCAN", "program": "our DFT code", "energy_above_hull_meV_per_atom": 0, "magnetic_order_without_4f_moments": "none"}, "notes_on_the_results": {"notes": ["The remaining notes are on the crystal's structure and ground state.", "Only estimates put some other structures of this formula higher, so one may still be lower. They rest partly on a stored DFT result in VASP's r²SCAN, shifted by a fit to the scale of our DFT code's r²SCAN, and partly on a structure that a learned potential relaxed, and DFT didn't."]}, "run_times": {"this_property": ["Our DFT code, r²SCAN relaxation in a fixed cell for the elastic constants, 5 runs (4 atoms, 256 k-points): from 5 s (1 step) to 10 s (3 steps) on 4 vCPUs (Intel Xeon), summing to 45 s."]}}